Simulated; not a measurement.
{"formula": "EuPd3B", "space_group": "Pm-3m", "property": "magnetic moments under pressure", "method": {"name": "r²SCAN, from cells of slightly less and more volume with the shape and atoms relaxed, at 0 K", "program": "dft", "known_error": "In our tests of r²SCAN on three strongly magnetic metals, the net moment's fall with pressure was within 12% of the measured one in two of them, but three times too small in YFe₂, and in 29 crystals whose d ln m/d ln V was 1 or more, another meta-GGA found no magnetic order in half, and typically differed by a factor of two in the rest."}, "notes": ["The remaining notes are on the crystal's structure and ground state.", "A real form can lie above another if it is made at high pressure or temperature. DFT can also misrank two forms, as r²SCAN puts rutile above anatase, and hcp Co above bcc.", "r²SCAN puts Eu's filled 4f levels too high, which narrows the gap of a compound of divalent Eu or closes it, and its volume can be 5% too small. It also binds trivalent Eu too weakly, by about 0.6 eV for each Eu atom beyond its usual error, in our test against measurement.", "r²SCAN can choose the wrong magnetic order in a metal."], "caution": "Some of these results are doubtful; see the notes after them.", "values": {"log_moment_slope_with_log_volume": 0.01, "hydrostatic_bulk_modulus_GPa": 130}, "structure": {"cell": {"a": 4.337}, "sites": [["Eu", "1a", 0, 0, 0], ["Pd", "3c", 0, 0.5, 0.5], ["B", "1b", 0.5, 0.5, 0.5]], "relaxed_in": "r²SCAN", "starting_structure": "a calculated one from the Materials Project"}, "ground_state": {"method": "r²SCAN", "program": "dft", "energy_above_hull_meV_per_atom": 134, "magnetic_order": "antiferromagnetic"}, "notes_on_the_results": {"notes": ["With 2% less and more volume (steps of 0.02 in ln V), and the shape and atoms relaxed, in the same magnetic order, the pressure changes by +2.73 and −2.48 GPa, which is a bulk modulus of 130 GPa.", "The integral of the spin density's size, which is 1.40 μB per atom, changes by −0.02% when squeezed and by +0.02% when stretched, so d ln m/d ln V is 0.01.", "In this method a strain lowers the structure's energy, so it is mechanically unstable, and these results are for it with its symmetry kept.", "The remaining notes are on the crystal's structure and ground state.", "Another structure of this formula, one from OQMD in space group P4mm, lies 74 meV per atom below the crystal."]}, "run_times": {"this_property": ["r²SCAN relaxation in a fixed cell, 5 runs (10 atoms, 512 k-points, spin-polarised, 1 step): 15 to 18 s each on 16 vCPUs (AMD EPYC), summing to 83 s."]}}